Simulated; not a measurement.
{"formula": "MgTiO3", "space_group": "R-3", "property": "relaxed structure and ground state", "method": {"name": "revPBE+D3", "program": "dft", "in_general": "The crystal is relaxed with density functional theory in a plane-wave PAW code, using revPBE+D3, with spin. That is revPBE, a GGA functional, with the D3(BJ) correction for dispersion forces. DFT starts from a learned potential's guess (PET-MAD or PET-OMat) where that lies near the starting structure, and from the starting structure too where the guess goes far. A few collinear magnetic orders are tried wherever a moment survives, and the relaxation keeps the starting symmetry unless such an order lowers it. All this is at 0 K, for perfectly ordered crystals, without zero-point energy, spin–orbit coupling or a Hubbard U."}, "values": {"volume_Å3_per_atom": 10.24, "density_g_per_cm3": 3.9, "formation_energy_eV_per_atom": -2.932, "band_gap_eV": 3.65, "least_direct_gap_eV": 3.67, "magnetic_order": "none"}, "structure": {"cell": {"a": 5.06, "c": 13.854}, "sites": [["Mg", "6c", 0, 0, 0.1449], ["Ti", "6c", 0, 0, 0.3565], ["O", "18f", 0.0175, 0.3707, 0.9197]], "relaxed_in": "revPBE+D3", "starting_structure": "a measured one from the Crystallography Open Database", "before_relaxation": {"space_group": "R-3", "cell": {"a": 5.054, "c": 13.898}, "sites": [["Mg", "6c", 0, 0, 0.1444], ["Ti", "6c", 0, 0, 0.355], ["O", "18f", 0.0174, 0.3726, 0.9203]]}}, "measured": ["Measured at an unlisted temperature: a = 5.054 Å and c = 13.898 Å (Yamanaka, American Mineralogist, 2005; COD 9003758). The relaxed volume is 0.1% smaller. In the measured cell, the relaxed fractional coordinates put every atom within 0.03 Å of its measured place."], "notes_on_the_results": {"notes": ["Relaxed MgTiO₃: space group R-3, 10 atoms in the primitive cell, 10.24 Å³ per atom, 3.90 g/cm³", "Neighbours: Mg has 6 O (3 at 2.04 and 3 at 2.16 Å) [MgO₆ octahedron, angles 77 to 102°]. Ti has 6 O (3 at 1.86 and 3 at 2.11 Å) [TiO₆ octahedron, uneven bonds, angles 79 to 103°]. O has 2 Ti at 1.86 and 2.11 Å and 2 Mg at 2.04 and 2.16 Å. The shortest Mg–Ti distance is 2.93 Å, Mg–Mg 2.98 Å and Ti–Ti 2.99 Å.", "Formation energy: −2.932 eV per atom, from hcp Mg (space group P6_3/mmc), ω-Ti (space group P6/mmm; revPBE+D3 puts this form 19 meV per atom lower than hcp Ti) and O₂ molecules.", "Magnetism: no moments survive from a start with parallel spins.", "Band gap (revPBE+D3): 3.65 eV, indirect, from a point near k = (0.43, −0.41, 0.29) to a point near k = (0.17, 0.34, 0.46). At their nearest, the two edges' k-points lie 0.25 Å⁻¹ apart. The least direct gap is 3.67 eV, at a point near k = (0.02, 0.43, 0.33). Here k is in the reciprocal axes of the conventional cell."]}, "run_times": {"this_calculation": ["revPBE+D3 single point, 2 runs (10 atoms): 4 s (432 k-points) and 11 s (98 k-points, spin-polarised) on 4 vCPUs (Intel Xeon).", "revPBE+D3 relaxation (10 atoms, 98 k-points, 6 steps): 7 s on 4 vCPUs (Intel Xeon).", "revPBE+D3 single point with band energies, 3 runs (10 atoms, 98 k-points): from 2 s (bands at 15 k-points) to 4 s (bands at 92 k-points) on 4 vCPUs (Intel Xeon), summing to 9 s.", "s-dftd3, D3 dispersion energies at several volumes (10 atoms): 1 s on 4 vCPUs (AMD EPYC).", "Together these used 2.1 vCPU-minutes."]}}